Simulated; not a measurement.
{"formula": "CsZnNpS3", "space_group": "Cmcm", "property": "refractive index and optical absorption", "method": {"name": "r²SCAN+rVV10 by independent particles, moved to HSE06's gap, without excitons, local fields, phonons or spin–orbit coupling", "program": "dft", "known_error": "In our test on PbTe, whose gap spin–orbit coupling nearly closes, this method falsely made it a solar cell of 28% efficiency."}, "notes": ["Spin–orbit coupling, which is left out, splits a partly filled f shell, and may change the gap and this spectrum markedly.", "The onsets share the error of HSE06's gap. We have no test on such magnets, and in our tests on four magnetic dioxides of actinides HSE06 missed the measured gap by 0.3 eV on average.", "Coordinates of k are in the reciprocal axes of the conventional cell.", "The remaining notes are on the crystal's structure and ground state.", "A partly filled 5f shell has several states in r²SCAN, and a calculation can end in one that is up to 0.1 eV per atom above the lowest, with another gap and another ranking of the magnetic orders.", "The ground state's moments on neptunium are the spins alone, without the orbital moments that spin–orbit coupling brings. The real moments on neptunium, and their order, may be quite different, or they may vanish.", "r²SCAN puts the filled 5f levels of neptunium too high and the empty ones too low, so the real gap may be much wider than r²SCAN's.", "With spin–orbit coupling a gap in r²SCAN+rVV10 is usually too narrow, so it needn't be nearer the real one than the gap without.", "r²SCAN+rVV10 can choose the wrong magnetic order, or give one to a crystal that really has none."], "caution": "Some of these results are doubtful; see the notes after them.", "structure": {"cell": {"a": 4.084, "b": 15.21, "c": 10.805}, "sites": [["Cs", "4c", 0, 0.2616, 0.25], ["Zn", "4c", 0, 0.5417, 0.25], ["Np", "4a", 0, 0, 0], ["S", "4c", 0, 0.9497, 0.25], ["S", "8f", 0, 0.3819, 0.5664]], "relaxed_in": "r²SCAN+rVV10", "starting_structure": "a calculated one from the Open Quantum Materials Database"}, "values": {"refractive_index_at_long_wavelengths": 2.28, "electronic_permittivity": 5.22, "refractive_index_at_589_nm": 2.44, "refractive_index_at_589_nm_by_polarisation": {"along a": 2.66, "along b": 2.22, "along c": 2.48}, "birefringence_at_long_wavelengths": 0.339, "birefringence_at_589_nm": 0.448, "abbe_number": null, "onset_of_direct_absorption_at_1_per_μm_eV": 1.76, "onset_above_band_gap_eV": 0.05, "onset_of_direct_absorption_at_10_per_μm_eV": 2.35, "direct_absorption_at_589_nm_per_μm": 6.0, "efficiency_of_an_ideal_solar_cell_0.5_μm_thick_by_direct_absorption_percent": 26.9}, "ground_state": {"method": "r²SCAN+rVV10", "program": "dft", "energy_above_hull_meV_per_atom": 3, "magnetic_order": "ferromagnetic", "kind_of_order_is_decided_in_this_method": false}, "notes_on_the_results": {"notes": ["Spin–orbit coupling takes much of r²SCAN+rVV10's gap, so this spectrum, which lacks it, may be far from the real one.", "Every transition is moved up by 0.93 eV, which makes the least direct gap 1.74 eV, as in HSE06. The band gap in HSE06 is 1.71 eV, and without phonons nothing is absorbed between the two.", "The transition across r²SCAN+rVV10's least direct gap, at the zone-boundary point k = (0, 1, 0), is weak: its Kane energy 2|p|²/m is 0.91 eV, as a mean over polarisations (2.7 along a, 0.00 along b and 0.00 along c). That is summed over the 2 transitions within about 0.03 eV of the lowest. The first transition at that point whose mean Kane energy is 1 eV or more lies 0.62 eV higher.", "Some polarisation reaches 1 per μm at 1.74 eV, and at 2.44 eV all of them do, a spread of 0.70 eV. By axis, it is first reached at 1.74 eV along a, 2.44 eV along b and 2.33 eV along c.", "Up to 9 eV, the mean ε₂, smoothed by 0.1 eV, has peaks of 2.2 at 2.5 eV, 6.7 at 6.4 eV and 6.7 at 8.5 eV.", "Light of 589 nm lies above the direct gap, so the index there is the real part of a complex one, which we haven't tested and which can change fast with the wavelength. The mean index doesn't rise from 656 nm to 486, where it is 2.60 and 2.40, so it has no Abbe number.", "Sunlight (AM1.5G) offers 22.2 mA/cm² above the band gap of 1.71 eV, of which a film 500 nm thick on a mirror, with no reflection at its front, absorbs 20.7. With only the radiative loss of a perfect absorber with that gap, a film's efficiency would be 26.9%. That is as uncertain as the absorption near the edge.", "The shift exceeds the gap that it corrects, so the strength of the absorption near the edge is uncertain. Where that absorption is strong, the index is uncertain too, even at long wavelengths. In a magnet one shift for all transitions is crude, and those within an ion's own shell, which colour many such crystals, are missing. With Np, spin–orbit coupling could lower the edge by anything from almost nothing to about 1.2 eV, and no value from this spectrum is corrected for that. If p, d or f levels of Np form a band edge, spin–orbit coupling mixes them, which can brighten a weak or forbidden transition, though not one that parity forbids, and can shrink the spread between polarisations. r²SCAN+rVV10 misplaces the f levels of Np, so the transitions from or to them are unreliable.", "The remaining notes are on the crystal's structure and ground state.", "The magnetic order is undecided, since the lowest states are too close to rank with confidence.", "The gap depends on the order: in r²SCAN+rVV10 and on the same k-points, another state, with opposed spins and no net moment, has a gap that is 0.07 eV wider."]}, "run_times": {"this_property": ["HSE06 single point with band energies, 2 runs (12 atoms, 24 k-points, bands at 4 k-points, spin-polarised): 3.3 to 7.1 min each on 16 vCPUs.", "PBEsol+U single point, 2 runs (12 atoms, 10 k-points, spin-polarised): 13 s to 2.1 min each on 4 vCPUs (Intel Xeon).", "PBEsol+U search for the lowest filling of the orbitals (12 atoms, 10 k-points, spin-polarised, light settings): 1.8 min on 4 vCPUs (Intel Xeon).", "r²SCAN+rVV10 single point with independent-particle optics, 2 runs (12 atoms, 120 k-points, spin-polarised): 59 s (1 k-point for the optics, 43 empty bands) and 7.5 min (84 empty bands, k·p interpolation between the k-points) on 16 vCPUs (Intel Xeon).", "Together these used 5.3 vCPU-hours."]}}